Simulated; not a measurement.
{"formula": "SrCaGaGe", "space_group": "Amm2", "property": "plasma frequency and Fermi velocity", "method": {"name": "r²SCAN", "program": "The DFT code and BoltzTraP2 26.3.1", "known_error": "In our tests on 28 metals, its plasma frequencies missed the measured ones by 13% in the median and were mostly too high, most of all in the magnets Fe and FeSn, at 1.7 and 2.6 times the measured."}, "notes": ["BoltzTraP2 interpolated the bands from 760 irreducible k-points. The sums over the Fermi surface are at 300 K, without spin–orbit coupling. The plasma frequency is Drude's, unscreened. All electrons are taken to have one mean free path λ, which isn't calculated. Correlations that make electrons heavier are left out."], "values": {"plasma_frequency_eV": 2.38, "rms_fermi_velocity_1e5_m_per_s": 4.67, "resistivity_times_mean_free_path_1e-16_ohm_m2": 41.4, "lowest_plasma_frequency_eV": 0.98, "highest_plasma_frequency_eV": 3.68, "resistivity_times_mean_free_path_along_best_axis_1e-16_ohm_m2": 17.6, "resistivity_times_mean_free_path_along_worst_axis_1e-16_ohm_m2": 206}, "structure": {"cell": {"a": 4.21, "b": 4.576, "c": 11.51}, "sites": [["Sr", "2a", 0, 0, 0], ["Ca", "2b", 0.5, 0, 0.2769], ["Ga", "2a", 0, 0, 0.7118], ["Ge", "2b", 0.5, 0, 0.5778]], "relaxed_in": "r²SCAN", "starting_structure": "a calculated one from the Alexandria database"}, "ground_state": {"method": "r²SCAN", "program": "dft", "energy_above_hull_meV_per_atom": 32, "magnetic_order": "none"}, "notes_on_the_results": {"notes": ["The plasma frequency is 3.68 eV along b, 1.60 along a and 0.98 along c, with a root mean square of 2.38. On their own k-mesh, these sums have 0.28 states per eV and atom at the Fermi level.", "The resistivity times λ is 17.6 × 10⁻¹⁶ Ω m² along b, 93.6 along a and 206 along c, with a harmonic mean of 41.4."]}, "run_times": {"this_property": ["r²SCAN single point with band energies, 4 runs (4 atoms, 400 k-points): from 17 s (bands at 126 k-points) to 27 s (bands at 320 k-points) on 4 vCPUs (AMD EPYC), summing to 87 s.", "r²SCAN single point with band energies (4 atoms, 400 k-points, bands at 760 k-points): 12 s on 16 vCPUs (AMD EPYC).", "BoltzTraP2, band interpolation and Boltzmann transport, 3 runs (4 atoms, 3 bands): from 3 s (126 irreducible k-points) to 4 s (760 irreducible k-points) on 4 vCPUs (Intel Xeon), summing to 10 s.", "Together these used 9.7 vCPU-minutes."]}}